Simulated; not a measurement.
{"formula": "MoO3", "space_group": "P2_1/c", "property": "band gap", "method": {"name": "HSE06, without phonons or spin–orbit coupling, but for the values that name the coupling", "program": "dft", "known_error": "In our tests on 25 oxides of early transition metals to which it gave 2 to 4 eV, HSE06 missed the measured gap, mostly an edge of absorption, by 0.4 eV on average, and was usually too wide."}, "notes": ["The remaining notes are on the crystal's structure and ground state.", "A crystal with this formula and space group has been made, but this one began from another, predicted structure, and needn't have the same arrangement of atoms."], "structure": {"cell": {"a": 5.53, "b": 5.484, "c": 7.183, "beta": 91.26}, "sites": [["Mo", "4e", 0.2437, 0.1665, 0.2411], ["O", "4e", 0.0238, 0.505, 0.2846], ["O", "4e", 0.2537, 0.1884, 0.5033], ["O", "4e", 0.4597, 0.5574, 0.7151]], "relaxed_in": "r²SCAN", "starting_structure": "a guess, made by putting other elements into another crystal's structure, and relaxing or resizing it with learned potentials"}, "values": {"band_gap_eV": 3.05, "gap_type": "direct", "valence_top_at": "Γ", "conduction_bottom_at": "Γ", "least_direct_gap_eV": 3.05, "band_gap_with_spin_orbit_eV": 3.03}, "measured": ["Measured on MoO3 (Pnma): band gap 2.9 eV (direct).", "Measured on MoO3 (Pnma): band gap 2.9 eV (crystalline).", "Measured on MoO3 (α, orthorhombic, Pnma): optical gap 3.1 eV (powder, 298 K, approximate, UV-Vis diffuse reflectance).", "Measured on MoO3 (orthorhombic alpha-MoO3, Pnma): smallest direct gap 3.2 eV (nanostructure, diffuse reflectance spectroscopy)."], "ground_state": {"method": "r²SCAN", "program": "dft", "energy_above_hull_meV_per_atom": 0, "band_gap_eV": 2.15, "magnetic_order": "none"}, "notes_on_the_results": {"notes": ["The gap with spin–orbit coupling is HSE06's, less the 0.02 eV that the coupling takes from the gap in r²SCAN on this structure."]}, "run_times": {"this_property": ["HSE06 single point with band energies (16 atoms, 48 k-points, bands at 4 k-points): 31 s on 16 vCPUs (AMD EPYC).", "r²SCAN+SOC single point with band energies (16 atoms, 48 k-points, with a search for the band edges over many further k-points): 12 s on 16 vCPUs (AMD EPYC).", "Together these used 11 vCPU-minutes.", "Of these, the runs added for a study of the band edges with spin–orbit coupling (methods run: r²SCAN+SOC) used 3.2 vCPU-minutes.", "A calculation may also rest on runs that weren't added for it."]}}